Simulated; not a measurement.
{"formula": "MoCrMn4", "space_group": "F-43m", "property": "altermagnetism and spin splitting", "method": {"name": "r²SCAN", "program": "dft", "known_error": "Its classing of a given order agreed with a second analysis for all 137 antiferromagnets in our tests, so it is as sure as the calculated order and structure."}, "notes": ["The remaining notes are on the crystal's structure and ground state.", "r²SCAN puts the magnetic metals Cr, Fe and Co too low in energy beside many of their compounds, so one that has been made can seem unstable, most of all where that element is among its competing phases.", "r²SCAN can give a metal moments that are too large, or that the real one lacks, and can choose the wrong order."], "caution": "The crystal's structure or ground state is in some doubt; see the notes after the results.", "values": {"is_altermagnet": false, "largest_spin_moment_within_a_sphere_μB": 3.06}, "structure": {"cell": {"a": 6.916}, "sites": [["Mo", "4a", 0, 0, 0], ["Cr", "4c", 0.25, 0.25, 0.25], ["Mn", "16e", 0.6246, 0.6246, 0.6246]], "relaxed_in": "r²SCAN", "starting_structure": "a calculated one from the Alexandria database"}, "ground_state": {"method": "r²SCAN", "program": "dft", "energy_above_hull_meV_per_atom": 227, "magnetic_order": "antiferromagnetic"}, "notes_on_the_results": {"notes": ["In the calculated order, spins are opposed in 2/3 of the Mn–Mn pairs at 2.44 Å and in 2/3 at 2.45 Å. The real crystal's pattern can be another.", "It isn't an altermagnet, since a translation takes one spin's atoms to the other's, which makes the two spins' bands the same at every k-point. None of the orders that were searched is one.", "The remaining notes are on the crystal's structure and ground state.", "In its magnetic order, a distortion strains the crystal by up to 1.4% and shifts atoms by up to 0.09 Å, which is averaged out in the structure that is given."]}}